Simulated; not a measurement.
{"formula": "CaTa2O6", "space_group": "Pnma", "property": "the electronic and static permittivities, Born charges and optical vibrations at Γ", "method": {"name": "the dielectric response, starting from the crystal as relaxed in PBE", "program": "our DFT code", "run_in": "PBE", "as_run": ["Our DFT code calculated the response to a field and the vibrations at Γ by perturbation theory in PBE, for the relaxed crystal."], "by_quantity": ["birefringence: PBE, of the electrons alone, at long wavelengths; in size", "refractive index: PBE, of the electrons alone, at long wavelengths"], "in_general": "Perturbation theory gives the electronic permittivity and, except in most magnets, the Born charges. Where it can't take the ground state's functional, another stands in. Harmonic vibrations give the ions' part. Against measurements, r²SCAN's electronic permittivity was typically 5% off (HSE06's 2%), at worst 31% high or 66% low, and the top frequency 3%. Across 120 crystals, r²SCAN's static permittivity was typically 4% off below 20, and 21% above. Our DFT code gives the electrons' response and force constants. A repeat uses VASP. Our own scripts take slopes where runs give only forces or Berry phases, impose symmetry and sum rules, find the modes, and apply Gonze and Lee's formulas."}, "notes": ["Our DFT code calculated the response to a field and the vibrations at Γ by perturbation theory in PBE, for the relaxed crystal."], "structure": {"cell": {"a": 11.201, "b": 7.568, "c": 5.414}, "sites": [["Ca", "4c", 0.041, 0.25, 0.0427], ["Ta", "8d", 0.141, 0.5057, 0.5358], ["O", "4c", 0.1441, 0.25, 0.4486], ["O", "4c", 0.3778, 0.25, 0.1602], ["O", "8d", 0.0237, 0.5402, 0.2706], ["O", "8d", 0.2134, 0.0598, 0.867]], "relaxed_in": "PBE", "starting_structure": "a measured one from the Crystallography Open Database"}, "values": {"electronic_permittivity": 4.9, "static_permittivity": 47.9, "refractive_index": 2.214, "birefringence": 0.21, "lowest_optical_vibration_at_Γ_in_cm⁻¹": 45, "highest_vibration_at_Γ_without_the_longitudinal_shift_in_cm⁻¹": 872, "highest_vibration_at_Γ_with_the_longitudinal_shift_in_cm⁻¹": 872}, "notes_on_the_results": {"notes": ["Electronic permittivity ε∞, with the ions held: 5.02 along a, 5.30 along b and 4.38 along c, with a mean of 4.90. Well below the gap and above the vibrations, the mean gives a refractive index of 2.214, and the birefringence is 0.210.", "Born charges in e, as means over directions: Ca +2.66 (principal values +2.31, +2.43 and +3.25), Ta +6.93 (principal values +5.29, +7.47 and +8.04), O1 −2.96 (principal values −6.09, −1.58 and −1.20), O2 −2.93 (principal values −5.74, −1.75 and −1.30), O3 −2.56 (principal values −3.80, −2.20 and −1.69), O4 −2.76 (principal values −5.37, −1.74 and −1.15).", "Static permittivity, with the ions free and the cell held: 48.2 along a, 77.7 along b and 17.8 along c, with a mean of 47.9. Of the 43.0 that the ions add to the mean, 15.3 comes from the vibration at 114 cm⁻¹ (kinetic energy 61% Ta and 31% O), 6.60 from that at 190 cm⁻¹ (65% O and 29% Ca) and 5.76 from that at 197 cm⁻¹ (49% Ca and 46% O). The lowest vibration that adds 0.1 or more is at 99 cm⁻¹ (63% Ta, 22% O and 15% Ca), and adds 5.17. The polar vibrations' mean frequency, weighted by what each adds and taken over inverse squares, is 140 cm⁻¹.", "Optical vibrations at Γ, without the longitudinal shift, run from 45 to 872 cm⁻¹, and number 105. The lowest one's kinetic energy is 93% Ta, and the highest one's 99% O. With the field that a long polar wave brings, the polar vibrations reach 860 cm⁻¹ at most, so the highest frequency is still the 872 of one that isn't polar."]}, "run_times": {"this_calculation": ["Our DFT code, PBE DFPT Γ-point phonons, permittivity and Born charges with their ground state (36 atoms, 24 k-points, 128-point k-mesh for the field's response in a reduced basis): 7.5 min on 16 vCPUs (AMD EPYC)."]}}